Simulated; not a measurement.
{"formula": "LaIn2AlS6", "space_group": "C2/c", "property": "orbital make-up of the electronic states", "method": {"name": "r²SCAN+rVV10, with Löwdin's projections of the states", "program": "our DFT code", "known_error": "In our tests on 61 crystals, our DFT code and VASP agreed within 0.05 eV on a centre and 1 point on a share nine times in ten, but another choice of orbitals often changes a share by 10 to 60% of itself, and typically moves a centre by 0.1 eV, or by 0.3 for an early metal's d and 0.7 for a metal's p."}, "notes": ["Our DFT code projects the states on free atoms' orbitals, made orthogonal by Löwdin's method, and our own script averages over energy, so counts and shares are approximate.", "A shell's centre is the mean energy of the middle 80% of its filled states, over all its element's atoms, and its marks are the means around their 10% and 90% points. Its count includes its share of the bonds, so a formally empty shell has one too.", "Energies are from the valence-band top, and states are counted down to −12 eV, or −17 for La 5d, In 5s, In 5p, Al 3p and S 3p. A shell may have gaps between its marks, so its centre is a mean and needn't be a level. Weight in a distant band can pull a mark far out, and the centre too.", "The shares of the highest filled and the lowest empty state are means over any states that are degenerate with them. Those within 0.3 eV can differ, since a flatter band nearby can outweigh that state.", "The rest of the states lies in shells that aren't named, such as most elements' outer s, or in no orbital, as between the atoms. Most metals' empty p shells aren't projected on, so their neighbours' counts and shares take in part of that weight.", "The d shell of La is wide enough to take in part of the neighbours' states, so its weight in the filled states can be too high.", "The f shell of La is empty in the free atom, so its count is mixed in from other states, and its weight in the filled states depends much on the projection.", "r²SCAN puts the empty f levels of La too low, so their share of the lowest empty states can be too high.", "These states are calculated without spin–orbit coupling, which would split In 5p.", "The remaining notes are on the crystal's structure and ground state.", "The gap in r²SCAN+rVV10 is typically 20 to 30% too narrow, by our tests."], "structure": {"cell": {"a": 13.05, "b": 11.237, "c": 7.409, "beta": 113.32}, "sites": [["La", "4e", 0, 0.1618, 0.25], ["In", "8f", 0.1805, 0.4411, 0.1888], ["Al", "4e", 0, 0.8214, 0.25], ["S", "8f", 0.1098, 0.0578, 0.6541], ["S", "8f", 0.1264, 0.2459, 0.0313], ["S", "8f", 0.1363, 0.3867, 0.4726]], "relaxed_in": "r²SCAN+rVV10", "starting_structure": "a calculated one from the Alexandria database"}, "values": {"filled_shells": {"La 5d": {"electrons_per_atom": 1.6, "centre_eV": null, "lower_mark_eV": null, "upper_mark_eV": -1.0}, "La 4f": {"electrons_per_atom": 0.2, "centre_eV": -1.52, "lower_mark_eV": -4.4, "upper_mark_eV": -0.4}, "In 5s": {"electrons_per_atom": 0.9, "centre_eV": -6.29, "lower_mark_eV": -12.4, "upper_mark_eV": -3.3}, "In 5p": {"electrons_per_atom": 1.5, "centre_eV": null, "lower_mark_eV": null, "upper_mark_eV": -1.6}, "Al 3p": {"electrons_per_atom": 1.6, "centre_eV": null, "lower_mark_eV": null, "upper_mark_eV": -1.9}, "S 3p": {"electrons_per_atom": 4.7, "centre_eV": -2.07, "lower_mark_eV": -4.7, "upper_mark_eV": -0.5}}, "shares_within_0.3_eV_of_the_valence_band_top_percent": {"S 3p": 93, "La 5d": 2, "In 5p": 1, "La 4f": 1, "the rest": 3}, "shares_within_0.3_eV_of_the_conduction_band_bottom_percent": {"In 5s": 35, "S 3p": 21, "La 5d": 12, "La 4f": 8, "Al 3p": 4, "In 5p": 3, "the rest": 17}, "shares_of_the_highest_filled_state_percent": {"S 3p": 95, "La 5d": 1, "the rest": 3}, "shares_of_the_lowest_empty_state_percent": {"In 5s": 35, "S 3p": 24, "La 4f": 5, "In 5p": 2, "the rest": 35}}, "ground_state": {"method": "r²SCAN+rVV10", "program": "our DFT code", "energy_above_hull_meV_per_atom": 106, "magnetic_order": "none"}, "notes_on_the_results": {"notes": ["Part of La 5d lies far down, among the s bands, which pull its lower mark down to −11.7 eV, and can pull its centre too, which comes out at −3.38 eV, so neither is given as a value.", "Part of In 5p lies far down, among the s bands, which pull its lower mark down to −12.3 eV, and can pull its centre too, which comes out at −5.49 eV, so neither is given as a value.", "Part of Al 3p lies far down, among the s bands, which pull its lower mark down to −12.7 eV, and can pull its centre too, which comes out at −6.40 eV, so neither is given as a value."]}, "run_times": {"this_property": ["Our DFT code, r²SCAN+rVV10 single point with density of states (20 atoms, 36 k-points, 392-point k-mesh for the density of states): 48 s on 16 vCPUs (AMD EPYC)."]}}